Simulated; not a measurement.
{"formula": "Sn2P2S6", "space_group": "P2_1/c", "property": "Seebeck coefficient against doping and temperature", "of": {"carriers": "electrons"}, "method": {"name": "Boltzmann equation at a constant relaxation time, on HSE06's bands with spin–orbit coupling, as our own script fitted them to its levels and r²SCAN's", "program": "The DFT code and BoltzTraP2 26.3.1", "known_error": "In our only tests with gaps over 1 eV in r²SCAN, on three oxides and TiCoSb, whose gaps reach 2.2 eV, it fell short of all 14 measured coefficients, typically by a third. Our checks add no k-points between the lines that a note describes, so a value can occasionally be off by several times what they show, above all where many bands cross near an edge, as in a supercell."}, "notes": ["Each mass is that of one parabolic band with as many electrons and the same conductivity or Seebeck coefficient.", "The values without an axis are for grains of all orientations side by side. In so low a symmetry the axes are the conductivity's principal ones, which are found anew at each doping and temperature.", "While one sign of carrier conducts, the coefficient depends on how the relaxation time changes with energy, and not on its length. The second set of values has scattering in proportion to the density of states, which in doped crystals missed measurements by more, nearly always falling short, and sometimes had the wrong sign.", "The highest power factor is sought among the dopings of 10¹⁷ to 10²¹ per cm³ that give the coefficient the carriers' own sign, and leave the Fermi level within 0.5 eV of the gap.", "Doping only moves the Fermi level in the static crystal's bands, which is crude at 10²¹ per cm³. Phonon drag and polarons are left out, and whether the crystal can be so doped or so heated isn't calculated.", "The remaining notes are on the crystal's structure and ground state.", "A real form can lie above another if it is made at high pressure or temperature. DFT can also misrank two forms, as r²SCAN puts rutile above anatase, and hcp Co above bcc.", "The gap in r²SCAN is typically 20 to 30% too narrow, by our tests."], "caution": "The crystal's structure or ground state is in some doubt; see the notes after the results.", "values": {"net_doping_per_cm3": [1e+18, 1e+19, 1e+20, 1e+21], "seebeck_coefficient_microvolt_per_K": {"300 K": [-508, -311, -123, -32], "600 K": [-580, -382, -188, -55], "900 K": [-626, -428, -233, -77]}, "seebeck_coefficient_with_scattering_by_density_of_states_microvolt_per_K": {"300 K": [-489, -291, -107, 23], "600 K": [-552, -354, -158, 9], "900 K": [-585, -386, -188, -10]}, "seebeck_coefficient_by_axis_microvolt_per_K": {"best conducting": {"300 K": [-504, -306, -120, -27], "600 K": [-576, -378, -184, -49], "900 K": [-620, -422, -227, -70]}, "second": {"300 K": [-524, -326, -133, -38], "600 K": [-592, -394, -198, -60], "900 K": [-637, -438, -242, -82]}, "third": {"300 K": [-535, -337, -143, -53], "600 K": [-606, -407, -211, -88], "900 K": [-658, -460, -264, -113]}}, "conductivity_over_relaxation_time_1e18_per_ohm_m_s": {"300 K": [0.05, 0.5, 5.1, 39], "600 K": [0.049, 0.49, 4.9, 36], "900 K": [0.046, 0.46, 4.5, 33]}, "conductivity_over_relaxation_time_by_axis_1e18_per_ohm_m_s": {"best conducting": {"300 K": [0.12, 1.2, 12, 85], "600 K": [0.12, 1.2, 12, 79], "900 K": [0.11, 1.1, 10, 72]}, "second": {"300 K": [0.018, 0.18, 2.0, 19], "600 K": [0.02, 0.2, 2.1, 17], "900 K": [0.02, 0.2, 2.0, 16]}, "third": {"300 K": [0.0089, 0.091, 1.1, 12], "600 K": [0.011, 0.11, 1.2, 12], "900 K": [0.012, 0.12, 1.2, 12]}}, "fermi_level_above_the_conduction_band_bottom_eV": {"300 K": [-0.09, -0.03, 0.06, 0.33], "600 K": [-0.23, -0.11, 0.03, 0.31], "900 K": [-0.39, -0.21, -0.02, 0.29]}, "conductivity_mass_in_electron_masses": {"300 K": [0.57, 0.57, 0.56, 0.73], "600 K": [0.57, 0.57, 0.57, 0.77], "900 K": [0.61, 0.61, 0.62, 0.84]}, "seebeck_mass_in_electron_masses": {"300 K": [1.1, 1.1, 1.0, 1.1], "600 K": [0.98, 0.97, 0.93, 0.93], "900 K": [0.93, 0.93, 0.91, 0.89]}, "highest_power_factor_over_relaxation_time_1e10_W_per_m_K2_s": {"300 K": 7.9, "600 K": 18, "900 K": 28}, "doping_at_that_power_factor_per_cm3": {"300 K": 7e+19, "600 K": 1e+20, "900 K": 3e+20}, "seebeck_coefficient_at_that_power_factor_microvolt_per_K": {"300 K": -152, "600 K": -158, "900 K": -158}, "gap_of_these_bands_eV": 2.4}, "structure": {"cell": {"a": 6.575, "b": 7.657, "c": 11.508, "beta": 123.83}, "sites": [["Sn", "4e", 0.2397, 0.1491, 0.2832], ["P", "4e", 0.1243, 0.605, 0.0711], ["S", "4e", 0.097, 0.2024, 0.94], ["S", "4e", 0.2986, 0.6871, 0.9792], ["S", "4e", 0.3538, 0.0008, 0.7625]], "relaxed_in": "r²SCAN", "starting_structure": "a calculated one from the Materials Project"}, "ground_state": {"method": "r²SCAN", "program": "dft", "energy_above_hull_meV_per_atom": 7, "magnetic_order": "none"}, "notes_on_the_results": {"notes": ["The bands are r²SCAN's, corrected by a fit to HSE06's own levels at 35 k-points. Near the edges the fit misses a point that is left out of it by about 3 meV, on average.", "The bands have a gap of 2.40 eV, against a gap of 1.99 eV in r²SCAN with spin–orbit coupling.", "Within 0.3 eV of their bottom, the conduction bands have minima at the zone-boundary point k = (0.5, 0, 0) (one valley). Here k is in the reciprocal axes of the conventional cell. Valleys with a barrier of under 15 meV between them count as one. Where two bands cross, the interpolation can make the crossing look like a valley.", "The sums count the calculated bands' states within 1.2 eV of the band edges, with BoltzTraP2's limit on the Fermi function's argument (fd._FD_XMAX) set to 60. For the second set, our script finds the mean squared velocity at each energy in bins of 0.005 meV, on up to eight randomly shifted k-meshes.", "BoltzTraP2 interpolated the bands from 2,137 k-points that symmetry leaves distinct, and misses further points near the edges by about 1 meV. The crystal's lattice planes lie up to 9.6 Å apart, so each k-point near a band edge was put on a line of 16 across the zone, at right angles to those planes. As a check, the sums were repeated with lines of half as many, and with a Fourier series that is smoother from one line to the next, each time with other random shifts. That changes the given tables of Seebeck coefficients and conductivities by 1% or less, with a coefficient's size taken as at least 86 μV/K and at most 500.", "The remaining notes are on the crystal's structure and ground state.", "The crystal lies 7 meV per atom above another structure of this formula, a measured one (COD 7222638) in space group Pc."]}, "run_times": {"this_property": ["r²SCAN+SOC single point with band energies, 9 runs (20 atoms, 24 k-points): from 14 s (bands at 5 k-points) to 76 s (bands at 86 k-points) on 16 vCPUs (AMD EPYC), summing to 7.0 min.", "Gaussian-process model of a hybrid's correction to the bands, 3 runs: 2 to 3 s each on 4 vCPUs (AMD EPYC), summing to 8 s.", "HSE06+SOC single point with band energies, 2 runs (20 atoms, 8 k-points, light settings): 98 s (bands at 12 k-points) and 2.1 min (bands at 18 k-points) on 32 vCPUs (AMD EPYC).", "r²SCAN+SOC single point with band energies, 18 runs (20 atoms, 24 k-points): from 85 s to 6.8 min (both of those: bands at 97 k-points) on 16 vCPUs (Intel Xeon), summing to 55 min.", "BoltzTraP2, band interpolation and Boltzmann transport, 3 runs (20 atoms, 13 bands): from 23 s (1,077 irreducible k-points) to 50 s (2,137 irreducible k-points) on 4 vCPUs (AMD EPYC), summing to 1.8 min.", "BoltzTraP2, band interpolation and search for valleys (20 atoms, 13 bands, 401 irreducible k-points): 5 s on 4 vCPUs (AMD EPYC).", "Together these used 19 vCPU-hours."]}}